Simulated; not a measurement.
{"formula": "Tl2NpSnS4", "space_group": "P2/m", "property": "band gap", "method": {"name": "HSE06, without phonons or spin–orbit coupling", "program": "dft", "known_error": "We have no test on such magnets, and in our tests on four magnetic dioxides of actinides HSE06 missed the measured gap by 0.3 eV on average."}, "notes": ["Whether the gap is direct is judged in the zone of the magnetic cell, which is twice as large as the crystal's primitive cell and folds its bands.", "Spin–orbit coupling, which is left out, splits a partly filled f shell, and may change this gap markedly.", "The remaining notes are on the crystal's structure and ground state.", "A partly filled 5f shell has several states in r²SCAN, and a calculation can end in one that is up to 0.1 eV per atom above the lowest, with another gap and another ranking of the magnetic orders.", "The ground state's moments on neptunium are the spins alone, without the orbital moments that spin–orbit coupling brings. The real moments on neptunium, and their order, may be quite different, or they may vanish.", "r²SCAN puts the filled 5f levels of neptunium too high and the empty ones too low, so the real gap may be much wider than r²SCAN's.", "r²SCAN+rVV10 can choose the wrong magnetic order, or give one to a crystal that really has none."], "values": {"band_gap_eV": 0.8, "gap_type": "indirect", "least_direct_gap_eV": 1.06, "band_gap_with_spin_orbit_eV": null}, "structure": {"cell": {"a": 7.178, "b": 4.073, "c": 7.619, "beta": 107.32}, "sites": [["Tl", "1a", 0, 0, 0], ["Tl", "1e", 0.5, 0.5, 0], ["Np", "1f", 0, 0.5, 0.5], ["Sn", "1g", 0.5, 0, 0.5], ["S", "2m", 0.2213, 0, 0.7001], ["S", "2n", 0.2454, 0.5, 0.298]], "relaxed_in": "r²SCAN+rVV10", "starting_structure": "a calculated one from the Alexandria database"}, "ground_state": {"method": "r²SCAN+rVV10", "program": "dft", "energy_above_hull_meV_per_atom": 36, "band_gap_eV": 0.16, "band_gap_with_spin_orbit_eV": 0.14, "magnetic_order": "antiferromagnetic"}, "notes_on_the_results": {"notes": ["HSE06 with spin–orbit coupling isn't set up here for magnets. The change that the coupling makes in r²SCAN+rVV10 would leave a gap of 0.78 eV, but what it does to this partly filled shell there needn't hold in HSE06."]}, "run_times": {"this_property": ["HSE06 single point with band energies, 2 runs (16 atoms, 18 k-points, bands at 10 k-points, spin-polarised): 11 to 16 min each on 16 vCPUs (Intel Xeon).", "PBEsol+U single point, 2 runs (16 atoms, 6 k-points, spin-polarised): 15 to 28 s each on 4 vCPUs (Intel Xeon).", "PBEsol+U search for the lowest filling of the orbitals (16 atoms, 6 k-points, spin-polarised, light settings): 94 s on 4 vCPUs (Intel Xeon).", "Together these used 7.4 vCPU-hours."]}}